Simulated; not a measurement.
{"film": "amorphous In–Ga–Zn oxide (In:Ga:Zn = 2:1:1)", "defect": "one added H", "method": "Plane-wave PAW DFT in VASP 6.6.1, with the potentials In_d, Ga_d_GW, Zn, O and H, at 450 eV, in a periodic amorphous cell of about 72 metal atoms, made self-consistent at the one k-point (¼, ¼, ¼). Each run begins with a rough one in PBEsol, which in a charged cell gives a BRMIX warning, as it starts from neutral atoms. Every run is a single point at a structure that r²SCAN relaxed in our DFT code, in a cell that a learned potential had quenched. A defect's structure is a minimum from a search about one site. It needn't be the lowest there, nor its charge the stable one. The cell has one defect for about 100 O, and a uniform background cancels any charge. Its O are matched to the perfect film's by the least movement, which also names any vacant site, and a distance from the defect is from the nearest of that site and its H. r²SCAN and LAK are meta-GGAs, and HSE06 is a screened hybrid. A shift is a core electron's binding energy, as XPS sees it, less its element's mean in the perfect cell. An initial-state shift has no hole, and is that of the depth of r²SCAN's 1s level, for the metals too. A shift with the hole comes from the cost in total energy of taking an electron from one atom's O 1s, In 3d, Ga 2p or Zn 2p shell and out of the cell, while the valence electrons relax, without spin, and the atoms and the other core electrons are held. That cost less the 1s level's depth is set against its mean over eight O, or two atoms of that metal, drawn at random from the perfect cell, and the difference is added to the initial-state shift. A defect's cell is aligned with the perfect one on the levels of the half of the atoms that lie furthest from the defect. The atoms described are any hydroxyl's O, the nearest metal to any H on metal and, where electrons are trapped, the nearby metal or pair of metals whose spheres gain most s electrons in r²SCAN. Beside an H, those must also match the metals that hold the electrons in our DFT code. If that leaves no O or no metal, the most changed one is added, which is that within 4 Å whose 1s level the defect moves most, up or down. In, Ga and Zn count as bonded to O within 2.65, 2.35 and 2.5 Å, and to H within 2.45, 2.2 and 2.25, and H to O within 1.3.", "film's_making": "The film is modelled by 8 cubic, periodic and stoichiometric cells of 171 atoms, with no surface and no hydrogen of their own. A learned potential cooled each from a melt, at 10 K/ps from 1,900 to 700 K, at no pressure. r²SCAN relaxed the cells to zero pressure, though a cube keeps a shear stress of about 1 GPa, and aged them: it put a vacancy (neutral, and +2) or a proton at each O, or a hydride beside each metal atom, relaxed, undid that and relaxed again, and kept any form that was over 0.04 eV lower with no O–O or metal–metal bond. A wider search can still find lower ones. A sputtered or ALD film isn't made so, and its structure may differ.", "known_errors": "An initial-state shift can have the wrong sign beside a defect: in our first 450 or so defects, r²SCAN's hole added 0.4 to 1.0 eV at a hydroxyl, and took 0.3 to 1.0 eV from a metal with trapped electrons, 0.2 ± 0.1 from a hydride's metal and 0.1 ± 0.2 from an O beside a vacancy. Beside a charged defect that was alone, with no free carriers, the shifts would be roughly 0.2 eV higher for each positive charge and lower for each negative one, which can be 100% of them, and that isn't added. The few drawn atoms leave the zero of the shifts with a hole unsure by about 0.04 eV, or 8% of a shift of 0.5 eV. In five defects' cells, a cutoff of 600 eV or four k-points moved r²SCAN's shifts by at most 0.01 eV, or 2% of their mean size. Between gases, such shifts were within about 5% of those of PySCF with all electrons, though each metal had only two or three gases. No larger cell was tried, and no second code has repeated a film.", "lab_check": "Against hydroxyls' measured O 1s shifts in eight crystalline hydroxides and oxyhydroxides, r²SCAN's were 14% (0.16 eV) off on average, mostly too small, which passes our bar of 25%. LAK's and HSE06's were 12% off. In amorphous InGaZnO₄, ZnGa₂O₄ and ZnAl₂O₄, seven separations of O 1s from a metal's line, less the same in that metal's own oxide, were 92% (0.23 eV) off in r²SCAN, which misses that bar, though the sources themselves scatter by 0.1 to 0.3 eV. The shifts of metal–metal bonds in GaSe and InSe had the right sign and were 33% too small, but are too few for a test. No shift at a vacancy or a hydride was checked.", "series": "XPS shifts: added H atoms in amorphous In–Ga–Zn oxide (In:Ga:Zn = 2:1:1)", "cell": {"name": "cell 7, site 160", "atoms_with_no_defect": "In36 Ga18 Zn18 O99", "side_Å": 13.11, "film's_density_g/cm³": 6.1}, "charge": "−1", "hydrogen_is": "H on metal", "atoms_within_4_Å_of_the_defect_or_described_below,_by_their_numbers_in_this_cell,_xyz_in_Å": "H 171: 0.00 0.00 0.00; Ga 41: -1.52 0.65 0.33; Ga 46: 0.50 -1.60 0.35; O 143: 0.69 -0.94 2.19; O 169: -2.13 -0.10 -1.31; O 160: -0.30 1.52 2.07; O 156: 0.20 -2.25 -1.41; O 93: 2.33 -1.58 -0.04; Ga 42: 1.40 0.80 2.32; O 141: -2.37 -0.23 1.70; O 145: -1.70 2.38 -0.13; Ga 48: -1.38 0.98 -2.62; O 121: 0.11 2.04 -2.50; Zn 60: 3.21 0.12 -0.58; O 139: 2.86 1.17 1.24; O 113: -0.36 -3.11 1.18; Zn 65: -1.24 0.03 3.18; O 74: 2.83 1.75 -1.45; Ga 53: -0.82 -2.16 -2.88; In 6: -0.19 3.58 -1.11; O 123: 1.02 3.61 0.59; Zn 70: 2.13 -2.91 -1.61; Zn 62: 2.72 2.90 0.07", "about_this_form": ["This form came from a search for H on metal, which usually isn't the lowest at this charge: in r²SCAN a hydroxyl beside a metal–metal bond is often lower."], "atoms": [{"line": "O 1s of atom 169", "is": "the most changed O within 4 Å", "neighbours_(and_how_many_O_each_metal_has)": "Ga at 1.86 Å (4 O), Ga at 1.90 Å (4 O), In at 2.26 Å (6 O)", "from_the_defect_Å": 2.5, "in_the_perfect_film": "Ga at 1.86 Å (4 O), Ga at 1.95 Å (5 O), Ga at 1.97 Å (4 O)", "moved_from_there_Å": 1.61, "initial-state_shift_in_r²SCAN_eV": -0.16, "of_which_the_change_from_the_perfect_film_eV": -0.6, "shift_with_the_hole_eV": {"r²SCAN": -0.04, "LAK": -0.01, "HSE06": -0.03}}, {"line": "Ga 2p of atom 41", "is": "the nearest metal to an H on metal", "neighbours": "O at 1.81, 1.84, 1.90 and 2.30 Å; H at 1.69 Å; nearest metal Zn at 2.93 Å", "from_the_defect_Å": 1.69, "in_the_perfect_film": "O at 1.80, 1.82, 1.86 and 1.95 Å; nearest metal Ga at 2.89 Å", "moved_from_there_Å": 0.49, "initial-state_shift_in_r²SCAN_eV": 0.2, "of_which_the_change_from_the_perfect_film_eV": 0.18, "shift_with_the_hole_eV": {"r²SCAN": 0.04, "LAK": 0.06, "HSE06": 0.05}}], "other_atoms_within_4_Å": {"columns": "the atom (and its neighbours), its distance from the defect in Å, its initial-state shift in r²SCAN, and the change in that from the perfect film, in eV", "rows": ["Ga 46 (4 O and 1 H, was 5 O) 1.71 0.32 0.18", "O 143 (InGa2Zn) 2.48 0.30 -0.06", "O 160 (Ga3Zn, was Ga2Zn) 2.59 0.15 0.31", "O 156 (Ga2Zn) 2.66 -0.19 0.15", "O 93 (GaZn3) 2.82 0.07 -0.01", "Ga 42 (4 O) 2.83 0.24 0.13", "O 141 (InGaZn) 2.93 0.31 -0.08", "O 145 (In2Ga) 2.93 -0.35 -0.03", "Ga 48 (4 O) 3.12 0.07 -0.49", "O 121 (InGa2) 3.23 -0.27 -0.07", "Zn 60 (4 O) 3.26 0.14 0.06", "O 139 (Ga2Zn2) 3.32 0.57 0.08", "O 113 (InGa2Zn) 3.34 0.62 0.11", "Zn 65 (5 O) 3.41 0.45 0.16", "O 74 (GaZn2) 3.63 -0.44 0.09", "Ga 53 (4 O) 3.69 0.05 0.15", "In 6 (5 O) 3.75 -0.28 0.01", "O 123 (InGaZn) 3.80 -0.04 0.00", "Zn 70 (5 O) 3.95 -0.20 0.11", "Zn 62 (4 O) 3.98 -0.20 0.03"]}, "initial-state_shifts_in_r²SCAN_of_the_cell's_99_O": {"mean_change_from_the_perfect_film_of_the_12_within_4_Å_eV": -0.01, "greatest_eV": {"here": 0.94, "at_the_same_sites_in_the_perfect_film": 0.89}, "number_over_+0.8_eV": {"here": 2, "at_the_same_sites_in_the_perfect_film": 2}}, "rough_addition_to_the_shifts_beside_the_defect_if_it_were_alone,_with_no_background_or_free_carriers,_as_a_point_charge_in_the_film's_calculated_static_permittivity_eV": -0.18, "mean_seconds_for_one_hole_on_16_vCPUs,_with_the_last_two_starting_from_r²SCAN's_orbitals": {"the start in PBEsol": 246, "r²SCAN": 400, "LAK": 522, "HSE06": 2761}, "run_times": ["r²SCAN ground state, with core levels and field gradients, in VASP, 2 runs (171 to 172 atoms): 523 to 644 s each on 16 vCPUs (Intel Xeon).", "single points with a core hole in r²SCAN, then LAK, then HSE06, in VASP, 2 runs (172 atoms): 3,430 to 4,429 s each on 16 vCPUs (AMD EPYC, Intel Xeon).", "LAK ground state, with core levels and field gradients, in VASP (172 atoms): 659 s on 16 vCPUs (Intel Xeon).", "HSE06 ground state, with core levels and field gradients, in VASP (172 atoms): 2,723 s on 16 vCPUs (Intel Xeon)."]}